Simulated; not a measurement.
{"formula": "BiCuOS", "space_group": "C222_1", "property": "refractive index and optical absorption", "method": {"name": "r²SCAN by independent particles, moved to HSE06's gap, without excitons, local fields, phonons or spin–orbit coupling", "program": "dft", "known_error": "In our tests on 54 crystals with direct gaps over 1.2 eV, it missed the refractive index measured below the gap by 3% on average, while Abbe numbers were about a quarter too high, and absorption near the edge was often only half the measured."}, "notes": ["If p, d or f levels of Bi form a band edge, spin–orbit coupling mixes them, which can brighten a weak or forbidden transition, though not one that parity forbids, and can shrink the spread between polarisations.", "The onsets share the error of HSE06's gap. In our tests on 56 compounds of Tl, Pb or Bi, HSE06 without spin–orbit coupling missed the measured gap by 0.5 eV on average, and was usually too wide.", "Coordinates of k are in the reciprocal axes of the conventional cell.", "The remaining notes are on the crystal's structure and ground state.", "r²SCAN puts Cu's and Ag's filled d levels too high, so such a compound's gap is typically 0.6 to 1.1 eV too narrow, and can close.", "With spin–orbit coupling a gap in r²SCAN is usually too narrow, so it needn't be nearer the real one than the gap without."], "caution": "Some of these results are doubtful; see the notes after them.", "values": {"refractive_index_at_long_wavelengths": 2.73, "electronic_permittivity": 7.43, "refractive_index_at_589_nm": 3.03, "refractive_index_at_589_nm_by_polarisation": {"along a": 3.11, "along b": 2.94, "along c": 3.05}, "birefringence_at_long_wavelengths": 0.065, "birefringence_at_589_nm": 0.169, "abbe_number": null, "onset_of_direct_absorption_at_1_per_μm_eV": 2.24, "onset_above_band_gap_eV": 0.4, "onset_of_direct_absorption_at_10_per_μm_eV": 3.05, "direct_absorption_at_589_nm_per_μm": 0.85, "efficiency_of_an_ideal_solar_cell_0.5_μm_thick_by_direct_absorption_percent": 16.5}, "structure": {"cell": {"a": 5.57, "b": 19.814, "c": 5.564}, "sites": [["Bi", "8c", 0.2442, 0.1871, 0.4975], ["Cu", "4a", 0.2203, 0, 0], ["Cu", "4b", 0, 0.4225, 0.25], ["O", "4b", 0, 0.2505, 0.25], ["O", "4b", 0, 0.7499, 0.25], ["S", "8c", 0.2323, 0.1072, 0.0135]], "relaxed_in": "r²SCAN", "starting_structure": "a calculated one from the Open Quantum Materials Database"}, "ground_state": {"method": "r²SCAN", "program": "dft", "energy_above_hull_meV_per_atom": 86, "magnetic_order": "none"}, "notes_on_the_results": {"notes": ["Every transition is moved up by 0.77 eV, which makes the least direct gap 2.01 eV, as in HSE06. The band gap in HSE06 is 1.85 eV, and without phonons nothing is absorbed between the two.", "The transition across r²SCAN's least direct gap, at a point near k = (0, 0.51, 0), is weak: its Kane energy 2|p|²/m is 0.31 eV, as a mean over polarisations (0.22 along a, 0.00 along b and 0.73 along c). The first transition at that point whose mean Kane energy is 1 eV or more lies 1.08 eV higher.", "Some polarisation reaches 1 per μm at 2.01 eV, and at 2.59 eV all of them do, a spread of 0.58 eV. By axis, it is first reached at 2.24 eV along a, 2.59 eV along b and 2.01 eV along c. In between, the strongest absorption falls back to 1.5 per μm, at 2.22 eV.", "Up to 9 eV, the mean ε₂, smoothed by 0.1 eV, has a peak of 10 at 5.5 eV.", "Light of 589 nm lies above the direct gap, so the index there is the real part of a complex one, which we haven't tested and which can change fast with the wavelength. The mean index rises by 0.3291 from 656 to 486 nm, for an Abbe number of 6.2, which doesn't count, since the crystal absorbs at or near those wavelengths.", "Sunlight (AM1.5G) offers 18.3 mA/cm² above the band gap of 1.85 eV, of which a film 500 nm thick on a mirror, with no reflection at its front, absorbs 11.7 by direct transitions. With only the radiative loss of a perfect absorber with that gap, a film's efficiency would be 16.5%.", "Spin–orbit coupling, which is left out, narrows the least direct gap by 0.28 eV, and may move the onsets by as much. The absorption at 589 nm could then be much stronger.", "The remaining notes are on the crystal's structure and ground state.", "The crystal's relaxation began in space group P2_1 with 16 atoms in the primitive cell, and ended within 0.03 Å of the higher symmetry of space group C222_1.", "The crystal lies 86 meV per atom above another structure of this formula, one from OQMD in space group P4/nmm."]}, "run_times": {"this_property": ["HSE06 single point with band energies (16 atoms, 75 k-points, bands at 10 k-points): 79 s on 16 vCPUs (AMD EPYC).", "r²SCAN single point with independent-particle optics (16 atoms, 60 k-points, 30-point k-mesh for the optics, 152 bands, k·p interpolation between the k-points): 1.7 min on 4 vCPUs (AMD EPYC).", "r²SCAN single point with independent-particle optics (16 atoms, 60 k-points, 1 k-point for the optics, 23 empty bands): 69 s on 4 vCPUs (AMD EPYC).", "Together these used 32 vCPU-minutes."]}}